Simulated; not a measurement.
{"formula": "SrZrF6", "space_group": "Cmme", "property": "point defect", "of": {"defect": "Li on Sr's site"}, "method": {"name": "HSE06 supercell at one k-point, with the atoms held where r²SCAN left them after a search in PBEsol, and corrected for its size", "program": "VASP 6.6.1, with our DFT code for the band gap and the permittivities, and pydefect 0.10.1 for the correction"}, "notes": ["Charges from +3 to −1 were calculated, in a supercell of 96 atoms whose images lie 10.7 Å apart. There, at one mean-value k-point, away from Γ, VASP relaxed 14 defect structures with PBEsol, and then, with r²SCAN, the best at each charge that the defect held. A relaxation stops, often at its first step in the second functional, once it is predicted to gain under 4 meV more in the first or 8 meV in the second, and that gain is counted. One that runs out of steps may have up to 50 meV left. The size correction (after Kumagai and Oba) uses a static permittivity of 8.4 to 14.4 by axis.", "This Li has no valence electron left to give once the defect's charge is −1, so at +1 the further holes are on the host's atoms. Only the nearest neighbours are listed, so longer bonds may be left out.", "The remaining notes are on the crystal's structure and ground state.", "The gap of a halide in r²SCAN is typically 25 to 35% too narrow, by our tests."], "caution": "Some of these results are doubtful; see the notes after them.", "structure": {"cell": {"a": 7.55, "b": 10.946, "c": 5.332}, "sites": [["Sr", "4g", 0, 0.25, 0.4531], ["Zr", "4a", 0.25, 0, 0], ["F", "8m", 0, 0.0764, 0.1543], ["F", "16o", 0.1888, 0.1281, 0.7385]], "relaxed_in": "r²SCAN", "starting_structure": "a calculated one from the Materials Project"}, "values": {"host_band_gap_eV": 8.72, "stable_charges": [1, -1], "transition_levels": [{"charges": "+1/-1", "above_valence_band_eV": 1.01, "below_conduction_band_eV": 7.71}]}, "ground_state": {"method": "r²SCAN", "program": "our DFT code", "energy_above_hull_meV_per_atom": 0, "magnetic_order": "none"}, "notes_on_the_results": {"notes": ["VASP then ran HSE06 on three of the defect's structures and on the perfect cell, with the atoms held. Those are the states that were stable in r²SCAN or might become so, and the hybrid hasn't tested any other charge. The valence-band top is the perfect cell's highest level, moved by r²SCAN's step from its k-point to the true top, and the gap of 8.7 eV is HSE06's by our DFT code.", "As the Fermi level rises through the gap, the defect's charge goes from +1 to −1. (+1/−1) lies 1.01 eV above the valence-band top and 7.71 eV below the conduction-band bottom. It takes more than one electron at once (negative U), and there the charge 0 lies 0.15 eV higher.", "Counting from the valence-band top, the study from r²SCAN's energies, in the same gap, has (+1/0) at 0.79 eV; (0/−1) at 0.98 eV.", "At a charge of −1, it has 4 F at 1.94 Å, where Sr had 10 F at 2.48 to 2.89 Å (of which 6 F are now 3.46 to 3.58 Å away), and lies 1.2 Å off the site. At a charge of +1, it has 4 F at 2.00 to 2.04 Å, where Sr had 10 F at 2.48 to 2.89 Å (of which 6 F are now 2.77 to 3.49 Å away), and lies 1.4 Å off the site, and one F atom has moved 1.5 Å towards the defect's site, and two F have formed a bond of 1.44 Å.", "At a charge of +1, HSE06 leaves a force of 1.8 eV/Å, net of any in the perfect cell, on an atom, so that state might gain up to some tenths of an eV by relaxing.", "HSE06 often makes so wide a gap too narrow, by a few tenths of an eV or, in the widest, by over 2 eV, so levels may lie further from one edge or both than is given, and one just inside the true gap may be missed."], "on_the_method": {"known_error": "Only two deep acceptors' levels were checked, which were 0.06 and 0.13 eV deeper than measured."}}, "run_times": {"this_property": ["Our DFT code, r²SCAN single point (16 atoms, 54 k-points): 13 s on 4 vCPUs (Intel Xeon).", "Our DFT code, HSE06 single point with band energies (16 atoms, 36 k-points, bands at 1 k-point): 53 s on 16 vCPUs (Intel Xeon).", "Our DFT code, r²SCAN single point with band energies (16 atoms, 90 k-points, bands at 4 k-points): 15 s on 4 vCPUs (Intel Xeon).", "Our DFT code, r²SCAN DFPT Γ-point phonons, permittivity and Born charges with their ground state (16 atoms, 54 k-points, further k-points of its own for the field's response): 24 s on 16 vCPUs (AMD EPYC).", "pydefect, finite-size charge corrections, 15 runs: 2 to 4 s each on 4 vCPUs, summing to 34 s.", "Its runs, timed or not, include those on the perfect crystal, and the semilocal search for the defect's structures."]}}